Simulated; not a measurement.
{"formula": "CrTiV2O10", "space_group": "P-4m2", "property": "orbital make-up of the electronic states", "method": {"name": "r²SCAN+rVV10, with Löwdin's projections of the states", "program": "our DFT code", "known_error": "In our tests on 61 crystals, our DFT code and VASP agreed within 0.05 eV on a centre and 1 point on a share nine times in ten, but another choice of orbitals often changes a share by 10 to 60% of itself, and typically moves a centre by 0.1 eV, or by 0.3 for an early metal's d and 0.7 for a metal's p."}, "notes": ["Our DFT code projects the states on free atoms' orbitals, made orthogonal by Löwdin's method, and our own script averages over energy, so counts and shares are approximate.", "A shell's centre is the mean energy of the middle 80% of its filled states, over all its element's atoms, and its marks are the means around their 10% and 90% points. Its count includes its share of the bonds, so a formally empty shell has one too.", "What a shell has below the lowest energy that is counted, as in the 2s bands of N, O and F, is left out, so its count can be short.", "Energies are from the valence-band top, and states are counted down to −12 eV. A shell may have gaps between its marks, so its centre is a mean and needn't be a level. Weight in a distant band can pull a mark far out, and the centre too.", "The shares of the highest filled and the lowest empty state are means over any states that are degenerate with them. Those within 0.3 eV can differ, since a flatter band nearby can outweigh that state.", "The rest of the states lies in shells that aren't named, such as most elements' outer s, or in no orbital, as between the atoms. Most metals' empty p shells aren't projected on, so their neighbours' counts and shares take in part of that weight.", "The remaining notes are on the crystal's structure and ground state.", "The gap in r²SCAN+rVV10 is typically 20 to 30% too narrow, by our tests."], "structure": {"cell": {"a": 6.54, "c": 4.124}, "sites": [["Cr", "1a", 0, 0, 0], ["Ti", "1b", 0.5, 0.5, 0], ["V", "2g", 0, 0.5, 0.1409], ["O", "2g", 0, 0.5, 0.7561], ["O", "4j", 0.2039, 0, 0.7701], ["O", "4k", 0.2672, 0.5, 0.243]], "relaxed_in": "r²SCAN+rVV10", "starting_structure": "a calculated one from the Materials Project"}, "values": {"filled_shells": {"Cr 3d": {"electrons_per_atom": 3.9, "centre_eV": -4.56, "lower_mark_eV": -5.4, "upper_mark_eV": -2.4}, "Ti 3d": {"electrons_per_atom": 2.0, "centre_eV": -2.66, "lower_mark_eV": -4.1, "upper_mark_eV": -1.3}, "V 3d": {"electrons_per_atom": 2.9, "centre_eV": -3.6, "lower_mark_eV": -4.8, "upper_mark_eV": -1.9}, "O 2p": {"electrons_per_atom": 4.7, "centre_eV": -2.59, "lower_mark_eV": -4.7, "upper_mark_eV": -0.7}}, "shares_within_0.3_eV_of_the_valence_band_top_percent": {"O 2p": 95, "V 3d": 3, "Ti 3d": 1, "the rest": 1}, "shares_within_0.3_eV_of_the_conduction_band_bottom_percent": {"Cr 3d": 44, "O 2p": 26, "V 3d": 21, "Ti 3d": 4, "the rest": 5}, "shares_of_the_highest_filled_state_percent": {"O 2p": 96, "V 3d": 4}, "shares_of_the_lowest_empty_state_percent": {"Cr 3d": 53, "O 2p": 27, "V 3d": 14, "the rest": 6}}, "ground_state": {"method": "r²SCAN+rVV10", "program": "our DFT code", "energy_above_hull_meV_per_atom": 88, "magnetic_order": "none"}, "run_times": {"this_property": ["Our DFT code, r²SCAN+rVV10 single point with density of states (14 atoms, 96 k-points, 1,134-point k-mesh for the density of states): 22 s on 16 vCPUs (AMD EPYC)."]}}